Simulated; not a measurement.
{"formula": "ScHfTi", "space_group": "Cmcm", "property": "optical response and colour of a metal", "method": {"name": "r²SCAN", "program": "dft", "known_error": "In our tests on 21 metals, its reflectance near 633 nm missed the measured one by 4 percentage points in the median, but by 19 to 28 in copper, TiN and AuAl₂, and in an earlier test by 38 in VN."}, "notes": ["The spectrum is that of independent particles, without local fields or spin–orbit coupling. The free electrons' damping isn't calculated, but taken as 0.1 eV. The transitions between bands are smeared by 0.1 eV, and their lifetimes, which would smooth peaks and dips, are left out.", "A reflectance is a flat surface's at normal incidence, and the colour is that of its mirror reflection in daylight. They and ε are means over polarisations. The film is free-standing and has that mean ε, and the sunlight is AM1.5G. The sphere is far smaller than the wavelength, and a value for a range is a mean over photon energy. The dip is the lowest clear local minimum from 390 to 750 nm, and its place is only rough.", "The lowest plasmon is taken as the first energy at which ε₁ rises through zero with an ε₂ under 2, or under 5 if that zero is sharp. The strongest peak of energy loss can lie far higher. Over 8 eV ε₁ often grazes zero, so the plasmon can be many eV wide, and another zero could have counted. Its energy hasn't been tested against measurement."], "values": {"unscreened_plasma_energy_of_free_electrons_eV": 2.77, "least_unscreened_plasma_energy_over_polarisations_eV": 2.42, "polarisation_of_plasmon_and_onset": "along a", "lowest_plasmon_eV": 8.73, "interband_onset_eV": null, "reflectance_percent": {"450 nm": 53, "550 nm": 56, "633 nm": 56, "650 nm": 54}, "permittivity_at_633_nm": {"ε1": 4.7, "ε2": 27}, "dip_in_reflectance": {"wavelength_nm": 700, "reflectance_percent": 52}, "interband_ε2": {"0.5 eV": 58, "0.75 eV": 43, "1 eV": 33, "1.25 eV": 26, "1.5 eV": 22, "2 eV": 27, "3 eV": 15, "5 eV": 7.0}, "colour_CIELAB": {"L*": 80, "a*": 0, "b*": 3, "C*": 3}, "sunlight_absorbed_by_an_opaque_piece_percent": 43, "daylight_through_a_10_nm_film_percent": 20, "width_of_hyperbolic_range_eV": 0.0, "absorption_of_a_small_sphere_in_water_um2_per_um3": {"400 to 700 nm": 14, "700 to 1350 nm": 5.2}, "mean_interband_ε2_from_800_to_2500_nm": 35}, "structure": {"cell": {"a": 3.143, "b": 16.514, "c": 4.897}, "sites": [["Sc", "4c", 0, 0.2164, 0.25], ["Hf", "4c", 0, 0.8983, 0.25], ["Ti", "4c", 0, 0.5515, 0.25]], "relaxed_in": "r²SCAN", "starting_structure": "a calculated one from the Alexandria database"}, "ground_state": {"method": "r²SCAN", "program": "dft", "energy_above_hull_meV_per_atom": 52, "magnetic_order": "none"}, "notes_on_the_results": {"notes": ["The free electrons' plasma energy is 2.77 eV (3.2 along a, 2.4 along b and 2.6 along c). The plasmon is given for light polarised along a, where the crystal conducts best. That polarisation's ε₁ first rises through zero at 0.76 eV, but with an ε₂ of 30 that is too damped to count as a plasmon. The lowest zero that is sharp, or has little loss, is the plasmon at 8.73 eV.", "For light polarised along a, the ε₂ of the transitions between bands is already over 1 at 0.3 eV, the lowest energy that is looked at, so no onset is given. A clear window, in which it stays under 1 just above the plasmon, is looked for only where the plasmon lies under 5 eV.", "At 633 nm, depending on the polarisation, it reflects 58% along a, 53% along b and 57% along c, a contrast of 5 points.", "The absorption of a small sphere of it in water has no strong, clear peak between 0.5 and 5 eV, but rises to 76 μm² per μm³ by 5 eV. The sphere's plasmon needs ε₁ near −3.5 and a small ε₂.", "From 0.77 eV to 1.59 eV, ε₁ is negative for one polarisation and positive for another, and that is the widest of several such stretches. But to count as hyperbolic it has to be larger in size than ε₂ in both, and no such range is 0.05 eV wide. Within that stretch it comes nearest at 1.23 eV, where ε is 7.1 + 26i along a, 9.2 + 23i along b and −12 + 31i along c."]}, "run_times": {"this_property": ["r²SCAN single point with independent-particle optics (6 atoms, 450 k-points, 225-point k-mesh for the optics, 117 bands, k·p interpolation between the k-points): 80 s on 4 vCPUs (AMD EPYC)."]}}